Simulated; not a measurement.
{"formula": "BaAuSe3", "space_group": "P2_1/m", "property": "Bader charges", "method": {"name": "r²SCAN+rVV10, with Bader's analysis of the density", "program": "our DFT code", "known_error": "In our tests on over 100 crystals, our DFT code's and VASP's mean charges of an element differed by 0.01 e in the median, and by about 0.3 e at most, in perchlorates, where our DFT code's match a calculation with all the electrons."}, "notes": ["Sites are numbered by element in the order of the structure's list, and are given only where an element's atoms differ by 0.05 e or more.", "A Bader charge is not an oxidation state: in a salt it's usually smaller, and in an alloy it also counts how the atoms share the space.", "Our own script averages the atoms' charges, and gives any maximum of the density on a bond between two like atoms of a non-metal or metalloid to those atoms.", "Electrons between the atoms, as in an electride, count as an atom's unless the density has a maximum there.", "The values leave out spin–orbit coupling."], "values": {"mean_charges_e": {"Ba": 1.48, "Au": 0.02, "Se": -0.5}, "charges_of_unlike_sites_e": {"Se1": -0.62, "Se2": -0.51, "Se3": -0.37}, "mean_basin_volumes_Å3": {"Ba": 29.1, "Au": 28.5, "Se": 31.6}}, "structure": {"cell": {"a": 5.416, "b": 5.429, "c": 10.54, "beta": 100.2}, "sites": [["Ba", "2e", -0.0036, 0.25, 0.2763], ["Au", "2e", 0.5805, 0.25, 0.887], ["Se", "2e", 0.1975, 0.25, 0.5974], ["Se", "2e", 0.4289, 0.25, 0.0935], ["Se", "2e", 0.644, 0.25, 0.6604]], "relaxed_in": "r²SCAN+rVV10", "starting_structure": "a calculated one from the Alexandria database"}, "ground_state": {"method": "r²SCAN+rVV10", "program": "our DFT code", "energy_above_hull_meV_per_atom": 112, "magnetic_order": "none"}, "run_times": {"this_property": ["Our DFT code, r²SCAN+rVV10 single point with Bader charges (10 atoms, 320 k-points): 21 s on 16 vCPUs (AMD EPYC)."]}}